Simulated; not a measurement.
{"formula": "RbPmSe2", "space_group": "R-3m", "property": "relaxed structure and formation energy", "method": {"name": "r²SCAN+rVV10", "program": "our DFT code"}, "notes": ["A learned potential took the relaxation's first steps, and DFT finished it. No distortion of lower symmetry was looked for, except any that an order of spins or orbitals brings, so the crystal may be unstable against one.", "The hull is built from a list of measured and predicted phases of these elements, in the same method. Most of those were relaxed by a learned potential and then loosely by DFT, which in a few left the potential's cell as it was.", "The density takes Pm's mass number as 145.", "The formation energy is relative to bcc Rb, double hcp Pm and trigonal Se.", "Our list of phases has no other structure of this formula, so none was compared.", "Pm is calculated as trivalent, with its 4f electrons held in the core, so their moment and levels are left out. Its PAW file is pslibrary's, regenerated with an added f projector that was set by agreement with VASP.", "Holding 4f in the core leaves false steps in formation energy from one lanthanide to the next. The energy above the hull mostly cancels these steps. A frozen 4f shell overstates the lanthanides' contraction. In our r²SCAN tests against measured cells, insulators' volumes were typically 2% too large with Pr or Nd and 1 to 2% too small with Dy to Tm, against 0.5% too large with Y, La or Lu.", "Promethium has no stable isotope, so this crystal is radioactive.", "The gap in r²SCAN+rVV10 is usually too narrow, but the 4f levels that are left out, above all Pr's and Tb's, can really lie inside a wide gap, and make the real one narrower still."], "values": {"formation_energy_eV_per_atom": -2.03, "energy_above_hull_meV_per_atom": 0, "band_gap_eV": 2.17, "gap_is_direct": false, "least_direct_gap_eV": 2.76, "density_g_per_cm3": 5.08, "volume_Å3_per_atom": 31.73, "magnetic_order_without_4f_moments": "none", "dimensions_of_bonding": 3, "is_polar": false, "nearest_neighbours_Å": {"Pm–Se": 2.96, "Rb–Se": 3.42}, "neighbours": {"Rb": "6 Se at 3.42 Å [RbSe₆ octahedron, angles 78 to 102°]", "Pm": "6 Se at 2.96 Å [PmSe₆ octahedron, angles 87 to 93°]", "Se": "3 Pm at 2.96 Å and 3 Rb at 3.42 Å"}, "lowest_mixture_of_other_formulas": [{"formula": "Pm2Se3", "space_group": "Pnma", "share_of_atoms": 0.625, "formation_energy_eV_per_atom": -2.23, "structure_is_from": "the Materials Project"}, {"formula": "Rb2Se", "space_group": "Pnma", "share_of_atoms": 0.375, "formation_energy_eV_per_atom": -1.264, "structure_is_by_analogy": true}], "energy_above_that_mixture_meV_per_atom": -162}, "structure": {"cell": {"a": 4.304, "c": 23.729}, "sites": [["Rb", "3a", 0, 0, 0], ["Pm", "3b", 0, 0, 0.5], ["Se", "6c", 0, 0, 0.2341]], "relaxed_in": "r²SCAN+rVV10", "before_relaxation": {"source": "a calculated one from the Alexandria database", "space_group": "R-3m", "cell": {"a": 4.349, "c": 24.06}, "sites": [["Rb", "3a", 0, 0, 0], ["Pm", "3b", 0, 0, 0.5], ["Se", "6c", 0, 0, 0.2333]]}}, "notes_on_the_results": {"notes": ["Through its 6 Se, Pm shares edges with 6 Pm. That count leaves out Rb.", "The Rb₂Se in the mixture lies 3 meV per atom below a measured form, which is in space group Fm-3m (COD 1535077).", "The relaxed crystal is itself among the listed phases, one built by analogy with a form of RbSmSe₂.", "No moments survive from a start with parallel spins.", "The band gap is indirect, from Γ to the zone-boundary point k = (0, 0.5, 1). The least direct gap lies at the zone-boundary point k = (0, 0.5, 1). Here k is in the reciprocal axes of the conventional cell."], "on_the_method": {"known_error": "On compounds with a large volume per atom in our tests, it missed measured formation enthalpies by 0.06 eV per atom and volumes by 1.7% on average. Its competing phases and elements may have used any of our builds. Put on one zero, their energies agreed within 0.13 meV per atom in nine of ten, but about one magnetic run in fifty ended in another state."}}, "run_times": {"relaxation_and_ground_state": ["The learned potential PET-OMat, first guess at the structure, which DFT may not use (4 atoms): 12 s on 4 vCPUs (AMD EPYC).", "Our DFT code, r²SCAN+rVV10 single point, 2 runs (4 atoms): 9 s (81 k-points, spin-polarised) and 14 s (392 k-points) on 4 vCPUs (Intel Xeon).", "Our DFT code, r²SCAN+rVV10 relaxation (4 atoms, 81 k-points, 5 steps): 15 s on 4 vCPUs (Intel Xeon).", "Our DFT code, r²SCAN+rVV10 single point with band energies, 2 runs (4 atoms, 81 k-points): 9 s (bands at 8 k-points) and 12 s (bands at 50 k-points) on 4 vCPUs (Intel Xeon).", "Together these used 4.7 vCPU-minutes."]}}